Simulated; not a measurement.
{"material": "amorphous Si₈₆Al₇Y₇ oxynitride with 14% N", "family": "silicate, aluminate and oxynitride glasses", "design": {"Al": 7, "Mg": 0, "Sr": 0, "La": 0, "Y": 7, "Sc": 0, "Ta": 0, "Ti": 0, "nitrogen": 14}, "nominal_atomic_percent": {"Si": 30.67, "Al": 2.5, "Y": 2.5, "O": 55.33, "N": 9.01}, "method": "A learned potential (a NEP fitted to r²SCAN) cooled 16 melts of about 400 atoms from 4116 K at 7 K/ps in LAMMPS. Anions were kept from pairing in the melts, and any percentage of N in the name is of the anions. The densities and neighbours are the potential's, at 300 K, over the 16 that stayed amorphous. The mean coordination counts the anions around a cation, which lie within 2.4 Å of Al, 2.1 Å of Si and 3 Å of Y, or 0.1 Å more for nitrogen. The neighbours are counted in the same way. The rest are means over small cells, which the potential quenched faster. r²SCAN in the DFT code relaxed the atoms without spin, in a cell whose volume the potential had set, and HSE06 was run on the result. A gap lies between a cell's highest filled and lowest empty levels at Γ, so tail and defect states count. The formation energy is from the elements' crystals and O₂ and N₂ molecules, with no correction. The quench is many orders of magnitude faster than any real melt's, and the glass has no hydrogen or pores, so a deposited film may be denser or lighter. This composition may crystallise, unmix or lose nitrogen when it is really melted.", "check_against_measurements": {"summary": "This method's density was compared with 56 measurements on bulk silicate, aluminate and oxynitride glasses, of which 23 were new after the potential's last refit. It was 4% low on average and 11% low at worst, in the only glass with Ta, and a change between two glasses was off by 3.7% (root mean square). Only one glass had Ti, and every one with nitrogen also had Mg, Sr, Sc, Y or La. The number density is the same quantity over the known mean mass, so it has the same errors. No deposited film was compared, and nor was any gap, formation energy or coordination number.", "properties": {"density": {"bar": "met", "least_change_taken_as_resolved": "8%"}, "number density": {"bar": "met", "least_change_taken_as_resolved": "8%"}}}, "density_g_per_cm3": {"mean": 2.586, "standard_error": 0.011}, "atoms_per_nm3": {"mean": 72.008, "standard_error": 0.297}, "mean_coordination": {"mean": 4.153, "standard_error": 0.006}, "formation_energy_ev_per_atom": {"mean": -2.659, "standard_error": 0.018}, "r2scan_gap_ev": {"mean": 3.743, "standard_error": 0.176}, "hse06_gap_ev": {"mean": 4.685, "standard_error": 0.175}, "each_glass_density_g_per_cm3": [2.526, 2.563, 2.645, 2.595, 2.609, 2.625, 2.566, 2.629, 2.615, 2.494, 2.522, 2.565, 2.6, 2.625, 2.585, 2.603], "neighbours": {"Al": {"O": {"number": 3.425, "distance_angstrom": 1.792}, "N": {"number": 0.681, "distance_angstrom": 1.89}}, "Si": {"O": {"number": 3.228, "distance_angstrom": 1.633}, "N": {"number": 0.771, "distance_angstrom": 1.728}}, "Y": {"O": {"number": 5.269, "distance_angstrom": 2.381}, "N": {"number": 0.819, "distance_angstrom": 2.449}}}, "small_cells": {"asked": 6, "relaxed": 6, "with_hse06": 6, "whose_relaxation_ended_early": 0, "with_crystalline_order": 0}, "run_times": ["a learned potential's quench at 7 K/ps in LAMMPS, 4 melts to a run, 4 runs (398 to 401 atoms): 3,065 to 5,656 s each on 4 vCPUs (AMD EPYC, Intel Xeon).", "a learned potential's quench of 6 small cells in LAMMPS (81 atoms): 298 s on 4 vCPUs (AMD EPYC).", "r²SCAN relaxation, 6 runs (76 to 84 atoms): 18 to 97 s each on 16 vCPUs (AMD EPYC, Intel Xeon).", "r²SCAN single point, 6 runs (76 to 84 atoms): 6 to 13 s each on 16 vCPUs (AMD EPYC, Intel Xeon).", "HSE06 single point, 6 runs (76 to 84 atoms): 11 to 29 s each on 16 vCPUs (AMD EPYC, Intel Xeon)."]}